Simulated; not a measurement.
{"formula": "C14H4N4O2S2", "space_group": "P2_1/c", "property": "effective masses", "method": {"name": "r²SCAN+rVV10 without spin–orbit coupling or phonons, as the bare bands' conductivity masses, averaged over each edge's carriers at 300 K", "program": "The DFT code and BoltzTraP2 26.3.1"}, "notes": ["A carrier's mass is the harmonic mean over directions.", "The distance to the next band is the least at one k-point, among the states within 0.1 eV of the edge.", "Values are capped at 50 mₑ. A heavier mass is only rough, and the interpolation's noise can make it far too light.", "Coordinates of k are in the reciprocal axes of the conventional cell."], "caution": "The crystal's structure or ground state is in some doubt; see the notes after the results.", "values": {"electron_mass_mₑ": 4.6, "electron_masses_by_direction_mₑ": {"along a": 2.4, "along b": 4.2, "normal to the ab plane": "over 50"}, "electron_density_of_states_mass_mₑ": 6.8, "effective_density_of_conduction_states_at_300_K_per_cm3": 4.4e+20, "conduction_bottom_at": "zone-boundary point k = (0, 0.5, 0)", "distance_to_the_next_conduction_band_eV": 0.0, "hole_mass_mₑ": 4.1, "hole_masses_by_direction_mₑ": {"along a": 2.0, "normal to the ab plane": 7.5, "along b": 9.3}, "hole_density_of_states_mass_mₑ": 3.9, "effective_density_of_valence_states_at_300_K_per_cm3": 2e+20, "valence_top_at": "Γ", "distance_to_the_next_valence_band_eV": 0.0}, "structure": {"cell": {"a": 3.691, "b": 9.544, "c": 16.48, "beta": 100.08}, "sites": [["C", "4e", 0.0429, 0.1377, 0.4652], ["C", "4e", 0.0769, 0.229, 0.9286], ["C", "4e", 0.102, 0.7039, 0.6552], ["C", "4e", 0.1601, 0.5361, 0.0837], ["C", "4e", 0.2119, 0.107, 0.5511], ["C", "4e", 0.3073, 0.6906, 0.2022], ["C", "4e", 0.3307, 0.5627, 0.166], ["H", "4e", 0.4406, 0.7122, 0.2651], ["H", "4e", 0.4878, 0.0209, 0.6998], ["O", "4e", 0.393, 0.1942, 0.5952], ["N", "4e", 0.0494, 0.5729, 0.681], ["N", "4e", 0.263, 0.1164, 0.9628], ["S", "4e", 0.2027, 0.5066, 0.3946]], "relaxed_in": "r²SCAN+rVV10", "starting_structure": "a measured one from the Crystallography Open Database"}, "ground_state": {"method": "r²SCAN+rVV10", "program": "dft", "energy_above_hull_meV_per_atom": 292, "magnetic_order": "none"}, "notes_on_the_results": {"notes": ["Electrons, whose edge lies at the zone-boundary point k = (0, 0.5, 0): 2.44 mₑ along a, 4.16 along b and 290 normal to the ab plane, with a harmonic mean of 4.59. Their density-of-states mass, with all bands and valleys, is 6.76 mₑ. Two bands meet at the edge, to within 5 meV.", "The remaining notes are on the crystal's structure and ground state.", "In our tests on crystals of molecules, so narrow a gap in r²SCAN+rVV10 was typically 25 to 40% narrower than HSE06's, which may itself be too narrow."], "on_the_method": {"known_error": "We have no test on crystals of molecules or on bands as narrow as its electrons' and holes', whose masses depend strongly on the functional, and whose real carriers often hop as small polarons."}}, "run_times": {"this_property": ["r²SCAN+rVV10 single point with band energies, 6 runs (52 atoms, 20 k-points): from 6 s (bands at 1 k-point) to 35 s (bands at 320 k-points) on 16 vCPUs (AMD EPYC), summing to 2.1 min.", "BoltzTraP2, band interpolation and Boltzmann transport (52 atoms, 8 bands, 482 irreducible k-points): 3 s on 4 vCPUs (AMD EPYC).", "Together these used 35 vCPU-minutes."]}}